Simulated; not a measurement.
{"formula": "FeRh18Zn10B8", "space_group": "P4/mbm", "property": "relaxed structure and formation energy", "method": {"name": "r²SCAN", "program": "dft", "known_error": "On magnetic metals in our tests, it missed measured formation enthalpies by 0.08 eV per atom and volumes by 2% on average. Its competing phases and elements may have used any of our builds. Put on one zero, their energies agreed within 0.13 meV per atom in nine of ten, but about one magnetic run in fifty ended in another state."}, "notes": ["A learned potential took the relaxation's first steps, and DFT finished it. No distortion of lower symmetry was looked for, except any that an order of spins or orbitals brings, so the crystal may be unstable against one.", "The hull is built from a list of measured and predicted phases of these elements, in the same method. Most of those were relaxed by a learned potential and then loosely by DFT, which in a few left the potential's cell as it was.", "In our tests the cohesive energies of 22 transition metals missed by 0.4 eV per atom on average, and a compound carries its elements' errors in proportion.", "The states at the Fermi level are averaged over about 0.1 eV.", "A label such as Rh1 counts that element's sites, in the structure's order.", "Our list of phases has no other structure of this formula, so none was compared.", "r²SCAN puts the magnetic metals Cr, Fe and Co too low in energy beside many of their compounds, so one that has been made can seem unstable, most of all where that element is among its competing phases. In our tests, the formation energies of CoSb, Co₂P, Zr₂Co, HfCo₂, FeGe, FeSi and Cr₃Si lay about 0.1 to 0.2 eV per atom above measured ones, but those of Pt's alloys with Cr or Fe (CrPt₃, FePt, FePt₃ and Fe₃Pt) lay about as far below.", "r²SCAN can give a metal moments that are too large, or that the real one lacks, and can choose the wrong order."], "structure": {"cell": {"a": 17.699, "c": 2.858}, "sites": [["Fe", "2a", 0, 0, 0], ["Rh", "4h", 0.0804, 0.5804, 0.5], ["Rh", "8j", 0.0475, 0.3256, 0.5], ["Rh", "8j", 0.0655, 0.8995, 0.5], ["Rh", "8j", 0.09, 0.7427, 0.5], ["Rh", "8j", 0.1587, 0.2114, 0.5], ["Zn", "4g", 0.2126, 0.7126, 0], ["Zn", "4g", 0.3317, 0.8317, 0], ["Zn", "4g", 0.4495, 0.9495, 0], ["Zn", "8i", 0.0317, 0.1874, 0], ["B", "8i", 0.039, 0.665, 0], ["B", "8i", 0.1245, 0.8318, 0]], "relaxed_in": "r²SCAN", "before_relaxation": {"source": "a calculated one from the Materials Project", "space_group": "P4/mbm", "cell": {"a": 17.896, "c": 2.877}, "sites": [["Fe", "2a", 0, 0, 0], ["Rh", "4h", 0.0823, 0.5823, 0.5], ["Rh", "8j", 0.0479, 0.3261, 0.5], ["Rh", "8j", 0.0668, 0.9021, 0.5], ["Rh", "8j", 0.0874, 0.745, 0.5], ["Rh", "8j", 0.1605, 0.2108, 0.5], ["Zn", "4g", 0.2091, 0.7091, 0], ["Zn", "4g", 0.331, 0.831, 0], ["Zn", "4g", 0.4497, 0.9497, 0], ["Zn", "8i", 0.0319, 0.1878, 0], ["B", "8i", 0.0386, 0.6663, 0], ["B", "8i", 0.1244, 0.8338, 0]]}}, "values": {"formation_energy_eV_per_atom": -0.452, "energy_above_hull_meV_per_atom": 20, "cohesive_energy_eV_per_atom": 4.96, "band_gap_eV": 0.0, "states_at_fermi_level_per_eV_per_atom": 0.25, "unenhanced_sommerfeld_coefficient_mJ_per_K2_per_mol_of_atoms": 0.6, "density_g_per_cm3": 9.82, "volume_Å3_per_atom": 12.1, "magnetic_order": "ferromagnetic", "kind_of_order_is_decided_in_this_method": true, "net_moment_μB_per_formula_unit": 4.68, "dimensions_of_bonding": 3, "is_polar": false, "nearest_neighbours_Å": {"Rh–B": 2.1, "Zn–Zn": 2.53, "Fe–Rh": 2.56, "Rh–Zn": 2.57, "Zn–B": 2.57}, "neighbours": {"Fe": "8 Rh at 2.56 Å and 2 Fe at 2.86 Å", "Rh1 and Rh4": "4 B at 2.18 to 2.21 Å, 4 Zn at 2.65 to 2.87 Å and 6 Rh at 2.72 to 2.88 Å", "Rh2 and Rh5": "2 B at 2.10 to 2.11 Å (85 to 86° apart), 6 Zn at 2.57 to 2.85 Å and 5 Rh at 2.72 to 2.86 Å", "Rh3": "2 B at 2.14 Å (84° apart), 2 Fe at 2.56 Å, 4 Zn (2 at 2.71 and 2 at 2.86 Å) and 6 Rh at 2.78 to 3.00 Å", "Zn1": "2 B at 2.62 Å, 8 Rh (4 at 2.65 and 4 at 2.69 Å) and 3 Zn (2 at 2.86 and 1 at 2.98 Å)", "Zn2": "8 Rh at 2.57 Å and 4 Zn (2 at 2.86, 1 at 2.95 and 1 at 2.98 Å) [distorted cuboctahedron]", "Zn3": "4 Zn (1 at 2.53, 2 at 2.86 and 1 at 2.95 Å), 2 B at 2.57 Å and 8 Rh (4 at 2.62 and 4 at 2.77 Å)", "Zn4": "3 B (1 at 2.66, 1 at 2.79 and 1 at 2.90 Å), 10 Rh at 2.70 to 2.87 Å and 2 Zn at 2.86 Å", "B1": "6 Rh (2 at 2.10, 2 at 2.18 and 2 at 2.20 Å) and 2 Zn at 2.57 and 2.90 Å", "B2": "6 Rh (2 at 2.11, 2 at 2.14 and 2 at 2.21 Å) and 3 Zn (1 at 2.62, 1 at 2.66 and 1 at 2.79 Å)"}, "shortest_distances_of_other_pairs_Å": {"Fe–Zn": 3.36}, "lowest_mixture_of_other_formulas": [{"formula": "Rh2ZnB", "space_group": "Cmcm", "share_of_atoms": 0.637, "formation_energy_eV_per_atom": -0.48, "structure_is_from": "OQMD"}, {"formula": "Rh7Zn5B3", "space_group": "Pmma", "share_of_atoms": 0.27, "formation_energy_eV_per_atom": -0.483, "structure_is_from": "the Materials Project"}, {"formula": "FeRh2Zn", "space_group": "Fm-3m", "share_of_atoms": 0.084, "formation_energy_eV_per_atom": -0.398, "structure_is_from": "the Materials Project"}, {"formula": "Fe2B", "space_group": "I4/mcm", "share_of_atoms": 0.009, "formation_energy_eV_per_atom": -0.243, "structure_is_from": "the Materials Project"}], "energy_above_that_mixture_meV_per_atom": 20}, "measured": ["Measured at an unlisted temperature: a = 17.702 Å and c = 2.864 Å (Eibenstein and Jung, Zeitschrift für anorganische und allgemeine Chemie 624, 802, 1998; COD 1511693). The relaxed volume is 0.2% smaller. Only the cell is compared, since that entry's coordinates are uncertain.", "Measured: volume 12.13 Å³/atom (diffraction)."], "notes_on_the_results": {"notes": ["The formation energy is relative to ferromagnetic bcc Fe, fcc Rh, hcp Zn and α-rhombohedral B.", "The relaxed crystal is itself among the listed phases, one from the Materials Project, and the Materials Project or the COD lists a sample in its space group."]}, "run_times": {"relaxation_and_ground_state": ["The learned potential PET-OMat, first guess at the structure, which DFT may not use (74 atoms): 14 s on 4 vCPUs (AMD EPYC).", "r²SCAN single point, 13 runs: from 29 s (74 atoms, 10 k-points, spin-polarised) to 7.2 min (148 atoms, 48 k-points, spin-polarised) on 16 vCPUs (AMD EPYC), summing to 30 min.", "r²SCAN relaxation (74 atoms, 56 k-points, spin-polarised, 5 steps): 2.4 min on 16 vCPUs (Intel Xeon).", "r²SCAN single point with band energies (74 atoms, 96 k-points, bands at 60 k-points, spin-polarised): 3.8 min on 16 vCPUs (AMD EPYC).", "Together these used 9.8 vCPU-hours."]}}